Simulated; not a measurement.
{"guest": "Cl", "face": "Al₃Sc(111)", "about": "Cl in place of Al, from the face inwards. That bears on whether it gathers at the face of a growing film of Al3Sc, or is buried in it. The face was cut from the crystal with a = 4.09 Å, with Al and Sc outermost.", "method": "Plane-wave PAW DFT in VASP 6.6.1, with its usual datasets at 450 eV. rev-vdW-DF2 made the structures, from the proposals of the learned potential PET-MAD. RPBE, BEEF-vdW and r²SCAN+rVV10 are single points on those, with all lengths scaled to each one's own lattice. The face is an ideal one, in a small cell with no other defect, and energies are electronic unless they say otherwise. The slab is Al54Sc18, 12.0 Å thick with its lowest 24 atoms held, in a cell of 0.87 nm² by 25.3 Å. Its k-mesh is 2×2 shifted for structures and 4×4 shifted for energies, which are extrapolated from a Gaussian smearing of 0.2 eV, and have a dipole correction. The slab's runs have no spin, and each state was tested for a magnet from one start in rev-vdW-DF2. Against rev-vdW-DF2's, lengths are +1.1% in RPBE, +0.1% in BEEF-vdW, -0.3% in r²SCAN+rVV10. The guest is counted from HCl less ½ H2, in the gas, and the atom that it replaces from solid Al, which needn't be in equilibrium with this compound.", "search": "One Al atom was replaced in each of 3 of its planes. At each site, PET-MAD relaxed 32 starts up to 1.5 Å off the site, and DFT the lowest one or two that stayed within 2.4 Å of it and left the other atoms on theirs. Any structure in which whole planes of the film had slid was set aside, even if lower, since these values are for the unfaulted film. The guest may be lower between the atoms, on top of the face, or where a neighbour has filled the site, none of which is sought here, and nor is any barrier.", "known_errors": ["Our check against measurements, mostly quoted ones, had only lone atoms in pure metals, with no halogen and only two on a lattice site. It added the interstitials' zero-point energies. For the deepest H's energy against the enthalpy of solution in the bulk, in 14 cases (H), rev-vdW-DF2 was off by a mean 0.11 eV (24% of their mean size), and by 21% in the changes between them, which met our mark. The first figure is 42% in RPBE, 52% in BEEF-vdW and 23% in r²SCAN+rVV10. For the face's state against the deepest, beside the enthalpy of segregation, in 15 cases (C, S, Si and H), rev-vdW-DF2 was off by a mean 0.29 eV (23% of their mean size), and by 56% in the changes between them, which missed our mark. The first figure is 25% in RPBE, 25% in BEEF-vdW and 30% in r²SCAN+rVV10. Those on a lattice site were off by 0.70 eV (50%) and 0.75 eV (79%), against measurements that we had marked beforehand as weak.", "In random samples, the differences between a case's states and tops moved by a mean 0.01 eV (1% of their mean size) and at most 0.10 eV, in 174 cases, with two more k-points each way in rev-vdW-DF2. Lone atoms' formation energies then moved by a mean 0.01 eV (1% of their mean size) and at most 0.14 eV, in 171 cases. The Bader charges' grid wasn't tested.", "Our DFT code, a second code with its own datasets, differed on the energies between states and tops by a mean 0.02 eV (1% of their mean size) and at most 0.14 eV, in 122 cases, and in r²SCAN+rVV10 by a mean 0.02 eV (1% of their mean size) and at most 0.15 eV, in 122 cases. It didn't repeat the formation energies.", "On lattice sites, a larger slab moved those differences in rev-vdW-DF2 by a mean 0.11 eV (13% of their mean size) and at most 0.53 eV, in 18 cases, and the formation energies by a mean 0.09 eV (5% of their mean size) and at most 0.59 eV, in 20 cases.", "Between the atoms, a larger slab moved those differences in rev-vdW-DF2 by a mean 0.08 eV (4% of their mean size) and at most 0.37 eV, in 9 cases, and the formation energies by a mean 0.05 eV (4% of their mean size) and at most 0.20 eV, in 9 cases.", "With three times the starts, on the same potential, 1 of 119 states and 1 of 15 tops were new or over 0.05 eV lower."], "sites": [{"site_under_the_outermost_atoms_Å": 0.0, "outcome": "No minimum was found with the guest on that site. DFT's starts ended 2 with the guest over 2.4 Å from the site."}, {"site_under_the_outermost_atoms_Å": 2.5, "the_guest_lies": "in the site", "formation_energy_eV": {"rev-vdW-DF2": 1.07, "RPBE": 1.77, "BEEF-vdW": 1.46, "r²SCAN+rVV10": 1.42, "range": "0.70 eV, 49% of their mean size", "signs": "agree"}, "energy_over_that_at_4.9_Å_eV": {"rev-vdW-DF2": -0.39, "RPBE": -0.32, "BEEF-vdW": -0.37, "r²SCAN+rVV10": -0.43, "range": "0.11 eV, 29% of their mean size", "signs": "agree"}, "in_rev-vdW-DF2": {"move_off_the_site_Å": 0.39, "height_over_the_clean_face's_outermost_atoms_Å": -2.29, "nearest_neighbours_Å": {"Sc": [2.59, 2.77, 2.77, 2.82], "Al": [2.83, 2.83, 3.06, 3.06]}, "bader_charge_e": -0.96, "largest_move_of_a_film_atom_Å": 0.37, "it_and_its_neighbours_Å": "Cl 0.00 0.00 -2.29; Sc 0.91 1.58 -0.45; Sc 2.52 -1.12 -2.55; Sc -2.23 1.62 -2.55; Sc -0.64 -1.11 -4.80; Al 0.14 -2.82 -2.49; Al -2.51 -1.28 -2.49; Al -1.66 0.22 0.27; Al 1.03 -1.33 0.27"}}, {"site_under_the_outermost_atoms_Å": 4.9, "the_guest_lies": "in the site", "formation_energy_eV": {"rev-vdW-DF2": 1.45, "RPBE": 2.09, "BEEF-vdW": 1.84, "r²SCAN+rVV10": 1.85, "range": "0.64 eV, 35% of their mean size", "signs": "agree"}, "in_rev-vdW-DF2": {"move_off_the_site_Å": 0.38, "height_over_the_clean_face's_outermost_atoms_Å": -4.65, "nearest_neighbours_Å": {"Sc": [2.69, 2.8, 2.8, 2.91], "Al": [2.88, 2.88, 2.93, 2.93, 3.21, 3.21, 3.27, 3.27]}, "bader_charge_e": -0.95, "largest_move_of_a_film_atom_Å": 0.29, "it_and_its_neighbours_Å": "Cl 0.00 0.00 -4.65; Sc 0.91 1.58 -2.67; Sc -2.29 1.60 -4.89; Sc 2.53 -1.19 -4.89; Al -2.54 -1.32 -4.91; Al 0.13 -2.86 -4.91; Sc -0.69 -1.19 -7.22; Al -1.70 0.24 -2.28; Al 1.06 -1.36 -2.28; Al 0.13 3.20 -4.95; Al 2.70 1.71 -4.95; Al -0.69 1.72 -7.35; Al 1.84 0.26 -7.35"}}], "run_times": ["rev-vdW-DF2 single points on a crystal at several volumes in VASP, 2 runs (1 to 4 atoms): 364 to 396 s each on 16 vCPUs (AMD EPYC).", "RPBE single points on a crystal at several volumes in VASP, 2 runs (1 to 4 atoms): 19 to 30 s each on 16 vCPUs (AMD EPYC).", "BEEF-vdW single points on a crystal at several volumes in VASP, 2 runs (1 to 4 atoms): 347 to 408 s each on 16 vCPUs (AMD EPYC).", "r²SCAN+rVV10 single points on a crystal at several volumes in VASP, 2 runs (1 to 4 atoms): 100 to 170 s each on 16 vCPUs (AMD EPYC).", "a search with the learned potential PET-MAD, 4 runs (72 atoms): 60 to 97 s each on 16 vCPUs (AMD EPYC).", "rev-vdW-DF2 relaxation of a slab in VASP, with the learned potential PET-MAD choosing the steps, 6 runs (72 atoms): 397 to 1,752 s each on 16 vCPUs (AMD EPYC).", "rev-vdW-DF2 single point on a slab in VASP, with Bader's charges by critic2, 3 runs (72 atoms): 525 to 725 s each on 16 vCPUs (AMD EPYC).", "RPBE, BEEF-vdW and r²SCAN+rVV10 single points on a slab in VASP, 3 runs (72 atoms): 2,286 to 3,068 s each on 16 vCPUs (AMD EPYC, Intel Xeon).", "rev-vdW-DF2 test for spin in VASP, 3 runs (72 atoms): 769 to 1,226 s each on 16 vCPUs (AMD EPYC).", "rev-vdW-DF2 relaxation of a molecule, and its single points in four functionals, in VASP, 2 runs (2 atoms): 132 to 182 s each on 16 vCPUs (AMD EPYC)."]}